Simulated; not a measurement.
{"formula": "Ba3Al2P4", "space_group": "C2/c", "property": "effective masses", "method": {"name": "r²SCAN+rVV10 without spin–orbit coupling or phonons, as the bare bands' conductivity masses, averaged over each edge's carriers at 300 K", "program": "The DFT code and BoltzTraP2 26.3.1", "known_error": "In our tests against HSE06 with spin–orbit coupling, r²SCAN's mean masses were 8% off for the electrons of 12 semiconductors and 13% off for the holes of nine, which were mostly too light."}, "notes": ["A carrier's mass is the harmonic mean over directions.", "The distance to the next band is the least at one k-point, among the states within 0.1 eV of the edge.", "The remaining notes are on the crystal's structure and ground state.", "The gap in r²SCAN+rVV10 is typically 20 to 30% too narrow, by our tests."], "caution": "The crystal's structure or ground state is in some doubt; see the notes after the results.", "values": {"electron_mass_mₑ": 1.2, "electron_masses_by_direction_mₑ": {"along c": 0.96, "along b": 1.0, "normal to the bc plane": 1.8}, "electron_density_of_states_mass_mₑ": 1.6, "effective_density_of_conduction_states_at_300_K_per_cm3": 5.2e+19, "conduction_bottom_at": "Γ", "distance_to_the_next_conduction_band_eV": 0.03, "hole_mass_mₑ": 0.59, "hole_masses_by_direction_mₑ": {"at 9° from the normal to the ab plane": 0.24, "along b": 1.5, "at 9° from a": 3.2}, "hole_density_of_states_mass_mₑ": 0.94, "effective_density_of_valence_states_at_300_K_per_cm3": 2.3e+19, "valence_top_at": "Γ", "distance_to_the_next_valence_band_eV": 0.16}, "structure": {"cell": {"a": 13.599, "b": 10.476, "c": 6.998, "beta": 94.86}, "sites": [["Ba", "4e", 0, 0.1005, 0.25], ["Ba", "8f", 0.1282, 0.3703, 0.571], ["Al", "8f", 0.2061, 0.1228, 0.9338], ["P", "8f", 0.1222, 0.3141, 0.0275], ["P", "8f", 0.1689, 0.07, 0.6012]], "relaxed_in": "r²SCAN+rVV10", "starting_structure": "a calculated one from the Open Quantum Materials Database"}, "ground_state": {"method": "r²SCAN+rVV10", "program": "dft", "energy_above_hull_meV_per_atom": 12, "magnetic_order": "none"}, "notes_on_the_results": {"notes": ["The remaining notes are on the crystal's structure and ground state.", "The crystal lies 12 meV per atom above another structure of this formula, one from the Materials Project in space group Pnma."]}, "run_times": {"this_property": ["r²SCAN+rVV10 single point with band energies, 6 runs (18 atoms, 24 k-points): from 9 s (bands at 37 k-points) to 36 s (bands at 320 k-points) on 16 vCPUs (AMD EPYC), summing to 2.5 min.", "r²SCAN+rVV10 single point with band energies (18 atoms, 24 k-points, bands at 1 k-point): 11 s on 4 vCPUs (AMD EPYC).", "BoltzTraP2, band interpolation and Boltzmann transport (18 atoms, 6 bands, 774 irreducible k-points): 18 s on 4 vCPUs (AMD EPYC).", "Together these used 41 vCPU-minutes."]}}